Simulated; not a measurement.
{"property": "adsorption energy", "adsorbate": "SiH3(NSi2H6)", "adsorbate_name": "trisilylamine", "adsorbate_formula": "H9NSi3", "surface": "Mo(110), with half a layer of O in threefold hollows (2×1)", "series": ["Adsorption of the monoaminosilanes on Mo(110), with half a layer of O in threefold hollows (2×1), changing the amino group", "Adsorption of SiH3(NSi2H6) on metals with adsorbed O, changing the metal, with its usual cover of O", "Adsorption of SiH3(NSi2H6) on the metals, nitrides and oxides that meet in selective deposition, changing the surface"], "definition": "The energy of the slab with one adsorbate, less those of the relaxed clean slab and the free adsorbate, so that a negative one means binding. It has no zero-point, thermal or spin–orbit term.", "method": "Plane-wave PAW DFT, with a dipole correction and Gaussian smearing of 0.2 eV, extrapolated to none. r²SCAN+rVV10 relaxed the slabs at a cutoff of 570 eV with a Γ-centred 3×3 mesh. rev-vdW-DF2 and vdW-DF2 each relaxed the lowest structure and its references again, with no search of its own (so a looser form may be lower in it) and with the slab scaled to its own lattice, at 510 eV (570 for vdW-DF2). The free adsorbate is in a box, at Γ with 0.01 eV of smearing, relaxed from a conformer that the learned potential OrbMol chose. The DFT code's cutoffs are the middle of a smooth edge, and its single points have its search for lower electronic states. The slab's runs have no spin.", "slab": "The slab was cut from the bulk crystal, with 4 atomic layers. The lowest 2 are held at the bulk's places. Its cell has 64 Mo and 8 O, and one adsorbate on one side, which is 0.89 per nm².", "search": "The learned potential PET-MAD with D3 and another learned potential proposed poses from 240 starts and 48 further moves. DFT took a few steps in 13 trials, and went on to relax 7. The search was for the whole molecule, and didn't look for its reactions, whose products may lie much lower. Starts were put in contact, so a barrier may lie between the gas and a structure here.", "known_errors": "This sort of face wasn't checked against measurements. On others r²SCAN+rVV10 mostly bound small adsorbates too strongly, with mean errors of 23% for atoms, radicals and CO on bare metals, 31% for other molecules there and 41% on bare conducting compounds. Against the RPA on its own structures, on Cu, Ru, Mo and TiN, r²SCAN+rVV10 bound molecules more strongly by 0.42 eV on average (44%, in 38 cases), and atoms and radicals by 0.45 eV (12%, in 17). rev-vdW-DF2 did so by 21% and 13%. In 70 random cases, two searches that were at least as thorough as this one differed by over 0.05 eV in five (by up to 1.2 eV, or about 50%), and in a sixth only one of them found a minimum with the molecule whole. So a lower structure is missed in a few per cent or more. In 25 cases, 1.3 to 2 times the area moved the energy by 0.02 eV on average (1%), and 0.19 at most. On ten metallic faces two more held layers moved CO's and O's energies by 0.06 eV on average (2%), and by 0.13 at most.", "notes": ["The pattern of O is borrowed from W(110)."], "adsorption_energy_eV": {"r²SCAN+rVV10": -1.04, "rev-vdW-DF2": -0.91, "vdW-DF2": -0.68}, "agreement": "The 3 functionals agree on the sign. They span 0.36 eV, or 35% of r²SCAN+rVV10's value.", "lower_product_from_another_start": {"about": "So in r²SCAN+rVV10 the whole adsorbate is at best metastable. The barrier to this wasn't calculated and may be high, and other products may lie lower.", "binding": "It is split into H6NSi3 (bonded to the surface's Mo and O) and 3 × H (bonded to the surface's Mo). Within the adsorbate 3 Si–H bonds opened.", "energy_from_the_same_zero_eV": {"r²SCAN+rVV10": -3.54, "rev-vdW-DF2": -3.07, "vdW-DF2": -1.7}}, "log10_of_the_desorption_rate_per_s": {"about": "Only an estimate, which takes the binding energy for the barrier. Its prefactor of 1e16 per second is assumed, and could be off by two or three powers of ten. Each 0.1 eV of error in the energy is about another, and r²SCAN+rVV10 mostly binds too strongly, so the true rate is probably higher, and may lie outside the range. A reaction may come first.", "150 °C": {"r²SCAN+rVV10": 4, "range_over_the_functionals": [4, 8]}, "300 °C": {"r²SCAN+rVV10": 7, "range_over_the_functionals": [7, 10]}}, "in_r²SCAN+rVV10": {"geometry": {"about": "A bond here is a distance within 0.4 Å of the sum of two covalent radii, or 0.3 Å with H.", "binding": "2 of its H are each bonded to 1 Mo of the surface.", "bonds_to_the_surface": {"adsorbate H (which had bonds to 1 Si) to surface Mo (which had 1 O among its neighbours)": {"ang": [1.98, 2.06], "bond_index_ICOBI": [0.14, 0.12]}}, "height_of_its_lowest_Si_over_the_outermost_O_ang": 2.09, "its_most_changed_bonds_free_and_adsorbed_ang": {"Si–H": [[1.484, 1.555], [1.484, 1.539], [1.485, 1.472], [1.484, 1.473]], "Si–N": [[1.733, 1.754], [1.733, 1.716], [1.733, 1.732]]}, "largest_move_in_the_slab_but_for_H_ang": {"Mo": 0.1}, "shortest_distance_to_its_periodic_images_ang": 5.69}, "parts_of_the_energy_eV": {"straining_the_slab": 0.14, "straining_the_adsorbate": 0.22, "between_its_periodic_images_without_the_slab": 0.0, "joining_the_two_in_those_shapes": -1.4}, "rVV10's_term_within_the_whole_eV": -0.59, "bader_charges_e": {"net_on_the_adsorbate's_atoms": 0.09, "at_its_closest_bonds_before_and_after": {"adsorbate H (which had bonds to 1 Si)": [-0.7, -0.7], "surface Mo (which had 1 O among its neighbours)": [0.37, 0.42]}}, "dipole_of_the_free_adsorbate_debye": 0.01, "work_function_clean_and_covered_eV": [5.17, 4.37], "d_band_centre_of_the_clean_site_from_the_fermi_level_eV": {"Mo": -0.37}, "other_relaxed_structures": [{"binding": "1 of its H is bonded to 1 Mo of the surface.", "closest_bonds": ["adsorbate H (which had bonds to 1 Si) to surface Mo (which had 1 O among its neighbours), 1.96 Å"], "energy_from_the_same_zero_eV": -1.02}], "structure": {"about": "In Å, from the slab's nearest atom, with z along the outward normal.", "cell_ang": [[10.891, 0.0, 0.0], [-3.63, 10.268, 0.0], [0.0, 0.0, 29.0]], "adsorbate": ["Si -0.46 0.08 3.23", "H -1.65 -0.50 3.89", "H -0.92 -0.05 1.75", "H -0.29 1.53 3.48", "Si 2.46 -0.05 3.98", "N 0.94 -0.83 3.59", "Si 0.87 -2.55 3.36", "H 2.15 1.34 4.37", "H 3.05 -0.78 5.12", "H 3.46 -0.04 2.88", "H 0.28 -2.88 1.98", "H 2.19 -3.17 3.51", "H -0.16 -3.14 4.25"], "nearest_atoms_of_the_slab": ["Mo 0.00 0.00 0.00", "Mo 0.89 -2.60 0.03", "Mo -2.61 -0.10 -0.01", "O 2.41 -1.71 1.15", "O 1.50 0.87 1.16", "Mo -1.70 -2.68 -0.01", "O -3.11 -1.73 1.13", "O 3.25 -4.30 1.14", "Mo 2.87 -0.10 0.00", "O -2.20 -4.30 1.13", "O 0.52 3.40 1.13", "Mo -0.89 2.59 -0.07", "Mo -0.77 -5.24 0.01", "O -4.01 0.84 1.13", "Mo 1.83 -5.12 -0.05", "Mo 5.45 0.02 -0.06", "Mo 3.77 -2.67 0.00"]}}, "as_the_other_functionals_relaxed_it": {"rev-vdW-DF2": {"lattice_longer_by_percent": 0.1, "bond_from_its_H_to_Mo_ang": 1.99}, "vdW-DF2": {"lattice_longer_by_percent": 2.7, "binding": "1 of its H is bonded to 1 Mo of the surface.", "bond_from_its_H_to_Mo_ang": 2.14}}, "orbital_levels_from_the_vacuum_eV": {"about": "An empty level within 1.2 eV of the vacuum is left out.", "r²SCAN+rVV10": {"free_adsorbate": {"highest_filled": -6.68}}}, "runs_below": "They are those on the slab with its adsorbate, and any that ran out of memory. The references' had like inputs, and are left out with their warnings. The first steps were stopped after six on purpose, which the DFT code can call a failure.", "run_times": ["relaxations with a learned potential, and not DFT (85 atoms): 35 s on one shared H100.", "search for poses with the learned potential PET-MAD-S 1.6.0 and D3 (85 atoms): 942 s on 16 vCPUs (AMD EPYC).", "r²SCAN+rVV10 first steps from several poses in the DFT code, 4 runs (85 atoms): 790 to 3,284 s each on 8 vCPUs (AMD EPYC, Intel Xeon).", "r²SCAN+rVV10 relaxation, 7 runs (85 atoms): 168 to 2,122 s each on 8 vCPUs (AMD EPYC, Intel Xeon).", "r²SCAN+rVV10 single point, 4 runs (85 atoms): 284 to 661 s each on 16 vCPUs (AMD EPYC, Intel Xeon).", "run in the DFT code that needed more memory, 3 runs: 238 to 353 s each on 8 vCPUs (AMD EPYC, Intel Xeon).", "rev-vdW-DF2 relaxation, 2 runs (85 atoms): 353 to 721 s each on 8 vCPUs (AMD EPYC).", "rev-vdW-DF2 single point, 2 runs (85 atoms): 153 to 179 s each on 16 vCPUs (Intel Xeon).", "vdW-DF2 relaxation, 2 runs (85 atoms): 205 to 932 s each on 16 vCPUs (AMD EPYC, Intel Xeon).", "vdW-DF2 single point, 2 runs (85 atoms): 69 to 104 s each on 16 vCPUs (AMD EPYC, Intel Xeon)."]}